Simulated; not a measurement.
{"material": "amorphous Hf₇₉Ta₂₁ oxide", "nominal_atomic_percent": {"Hf": 25.44, "O": 67.79, "Ta": 6.76}, "how_its_cells_were_made": "The learned potential PET-MAD-S 1.6 cooled 6 melts of about 99 atoms (starting temperature 4300 to 4500 K) at 94 to 290 K/ps, with its pressure corrected to DFT's, to 45% of their starting temperature, and then to 300 K in a few ps. VASP, in r²SCAN+rVV10 without spin, then relaxed each glass's atoms and volume at 0 K. Springs kept the hot anions from pairing. So fast a quench leaves more disorder than a real glass has, and the composition may really crystallise or unmix.", "cell": "Number 1 of 6. One cell's values scatter about the glass's.", "atoms_in_the_cell": {"Hf": 25, "O": 65, "Ta": 6}, "structure": {"method": "A learned potential's quench, last relaxed in r²SCAN+rVV10 by our DFT code.", "cubic_cell_side_angstrom": 10.844, "positions_angstrom": {"Hf": [[3.72, 9.37, 7.59], [1.04, 7.48, 6.26], [3.94, 1.13, 5.89], [8.38, 3.1, 9.0], [8.75, 7.03, 6.6], [6.65, 1.8, 3.56], [0.78, 3.46, 9.28], [0.81, 0.02, 7.98], [3.96, 1.56, 2.2], [8.06, 7.29, 1.78], [0.28, 7.6, 2.51], [6.16, 4.01, 6.0], [0.85, 2.61, 2.67], [2.89, 9.24, 0.39], [0.06, 4.04, 6.05], [9.73, 8.3, 10.03], [1.8, 10.06, 3.6], [5.46, 9.0, 2.54], [5.52, 4.34, 9.66], [3.23, 6.61, 4.28], [2.81, 5.18, 1.38], [5.9, 4.81, 2.23], [8.88, 9.25, 4.31], [3.14, 4.77, 6.95], [5.69, 7.43, 5.99]], "O": [[3.47, 9.46, 2.57], [1.95, 5.51, 5.44], [2.37, 2.39, 9.85], [8.23, 2.36, 2.45], [9.98, 3.82, 7.91], [4.11, 5.37, 3.0], [3.6, 8.06, 9.29], [10.09, 8.48, 5.96], [2.36, 0.14, 5.24], [1.68, 6.16, 2.77], [7.3, 3.97, 10.62], [2.92, 7.05, 0.56], [5.0, 8.83, 0.56], [4.8, 10.26, 9.14], [9.09, 3.16, 5.55], [9.95, 7.13, 0.9], [6.44, 3.98, 4.01], [5.75, 8.26, 7.82], [8.12, 1.47, 7.86], [2.93, 0.66, 7.73], [9.32, 7.34, 3.43], [4.93, 7.87, 4.17], [3.77, 0.4, 0.56], [10.63, 1.57, 1.25], [10.66, 9.61, 3.5], [7.99, 5.17, 1.91], [2.0, 0.94, 2.67], [7.6, 8.22, 10.64], [7.5, 8.37, 5.62], [1.6, 9.11, 7.34], [1.28, 9.02, 1.55], [0.03, 1.55, 9.21], [1.65, 4.99, 10.45], [10.17, 10.04, 9.07], [3.8, 5.22, 8.75], [5.7, 0.2, 2.71], [6.12, 6.9, 2.03], [10.47, 4.13, 2.09], [8.22, 0.34, 4.55], [7.52, 9.01, 2.78], [0.85, 7.77, 9.8], [4.66, 5.53, 5.69], [4.33, 3.14, 6.61], [10.41, 0.71, 6.5], [2.59, 3.23, 1.94], [4.85, 10.28, 6.19], [4.62, 4.72, 0.58], [9.01, 7.28, 8.48], [1.56, 6.16, 7.81], [6.67, 2.01, 5.65], [10.33, 5.96, 5.98], [4.43, 1.85, 4.13], [3.51, 7.64, 6.35], [2.04, 10.39, 9.78], [8.38, 1.63, 10.56], [5.55, 2.75, 1.95], [6.81, 3.98, 8.01], [7.1, 5.91, 6.2], [9.89, 3.77, 10.38], [5.88, 6.41, 9.78], [0.79, 2.95, 4.56], [9.46, 9.81, 0.63], [1.59, 3.49, 7.34], [1.67, 8.04, 4.4], [5.04, 2.36, 9.53]], "Ta": [[3.7, 1.06, 9.6], [5.86, 8.2, 9.77], [9.89, 0.59, 10.69], [2.29, 6.63, 9.54], [8.7, 1.44, 6.1], [8.89, 3.6, 1.22]]}}, "density": {"method": "The volume that VASP's r²SCAN+rVV10 gave after the learned potential's quench.", "known_error": "It was 4% from the measured density (root mean square) in 45 oxide glasses and dense films.", "g_per_cm3": 8.58}, "thermal_conductivity": {"method": "Calculated by the harmonic theory of Allen and Feldman, in r²SCAN+rVV10 without spin, by our plane-wave PAW DFT code. That relaxed the cell's atoms again at its volume, to 0.003 eV/Å, and found its force constants by perturbation theory, at 500 eV and Γ. They were interpolated to 4×4×4 wavevectors, with the long-ranged forces of the Born charges. A mode's diffusivity sums its couplings to the others by the heat flux, and we gave that sum's delta function a Gaussian's standard deviation of 1.1 meV, which is four spacings of the lower half of the modes. The modes have Bose–Einstein statistics, and the structure is frozen at every temperature. Anharmonicity, the long free paths of sound waves, any electrons' heat and a film's interfaces are left out.", "known_error": "It usually reads low, and it failed its check on films. For about 55 bulk oxide glasses at room temperature, it gave a median 0.8 of the measured value, and 0.65 to 1.1 for eight in ten. About a quarter of those were measured as diffusivities, which we multiplied by our own heat capacities. For 19 oxide and nitride films the median was 0.8 too, but that range was 0.5 to 1.6, and it predicted the changes between one laboratory's films no better than assuming none. In–Zn and In–Ga–Zn oxides read 0.45 to 0.75, and no oxide of Hf or Zr could be checked. Other temperatures are nearly unchecked, and the cold values can be much lower still, as Si₃N₄'s was at 100 K.", "at_300_k_w_per_m_k": 0.746, "along_x_y_and_z_at_300_k_w_per_m_k": [0.794, 0.69, 0.753], "by_temperature_w_per_m_k": {"100 K": 0.375, "150 K": 0.511, "200 K": 0.614, "250 K": 0.69, "300 K": 0.746, "400 K": 0.817, "500 K": 0.858, "600 K": 0.882}}, "dielectric_response": {"method": "Perturbation theory in r²SCAN+rVV10 by our DFT code, on a shifted 2×2×2 mesh, with the ions' part from the harmonic modes at Γ. One soft mode can dominate that part in a cell.", "known_error": "These weren't themselves checked against measurements. In 356 oxide cells both constants were a median 2% above those of a method in VASP, whose static constant erred by about 25% against measured oxides. That one was 1.6 to 1.8 times too high for five of nine films with much La or Zr, and only 0.4 to 0.6 of the four highest measured constants, those of Nb₂O₅, SrTa₂O₆, LaLuO₃ and a bismuth borate.", "electronic_dielectric_constant": 4.16, "static_dielectric_constant": 17.7, "mean_born_charges_e": {"Hf": 5.07, "O": -2.47, "Ta": 5.61}}, "notes_on_the_results": {"remarks": ["1 of the 6 melts showed Bragg peaks at first, and ended amorphous only when cooled again, faster."]}, "run_times": ["r²SCAN+rVV10 relaxation, perturbation theory with a field and Allen–Feldman sums in our DFT code (96 atoms): 672 s on 16 vCPUs (AMD EPYC)."]}